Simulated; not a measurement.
{"formula": "MnIrZnGa", "space_group": "F-43m", "property": "magnetic ground state among collinear orders", "method": {"name": "r²SCAN", "program": "dft", "known_error": "On metals of V to Ni other than oxides and halides in our tests, it told rightly whether a magnet has a net moment or is an antiferromagnet in 82 of 96, made strong magnets' net moments 14% too large on average, and gave moments to 13 of 22 that have no magnetic order. Its competing phases and elements may have used any of our builds. Put on one zero, their energies agreed within 0.13 meV per atom in nine of ten, but about one magnetic run in fifty ended in another state."}, "notes": ["The moments are spins alone, and a site's is that within a sphere whose radius is about 0.4 of its atom's shortest bond.", "The values with spin–orbit coupling rest on a further run, with no atom moved and the spins started along c. All the others leave it out.", "The polarisation is averaged over about 0.1 eV.", "Moments that are too large can reverse the polarisation's sign, as they do in iron.", "In our tests r²SCAN made most magnetic metals' net moments too large, a few by over half. A weak moment can be several times too large, and even a large one may not be real."], "caution": "Some of these results are doubtful; see the notes after them.", "values": {"magnetic_order": "ferromagnetic", "kind_of_order_is_decided_in_this_method": true, "net_moment_μB_per_formula_unit": 3.76, "magnetisation_T": 0.79, "site_moments_μB": {"Mn": 3.76, "Ir": 0.11, "Zn": -0.04, "Ga": -0.06}, "spin_polarisation_at_fermi_level_percent": 18, "with_spin_orbit": {"sizes_of_spin_moments_μB": {"Mn": 3.76}, "net_spin_moment_μB_per_formula_unit": 3.75}, "without_it_on_the_same_k_points": {"sizes_of_spin_moments_μB": {"Mn": 3.76}, "net_spin_moment_μB_per_formula_unit": 3.75}, "list_of_orders": [{"order": "parallel spins", "energy_meV_per_magnetic_atom": 0}, {"order": "spins opposed in 1/4 of the Mn–Mn pairs at 4.28 Å and half at 6.05 Å", "energy_meV_per_magnetic_atom": 36}, {"order": "spins opposed in 2/3 of the Mn–Mn pairs at 4.28 Å and 1/3 at 6.05 Å", "energy_meV_per_magnetic_atom": 113}, {"order": "spins opposed in half of the Mn–Mn pairs at 4.28 Å and all at 6.05 Å", "energy_meV_per_magnetic_atom": 114}]}, "structure": {"cell": {"a": 6.052}, "sites": [["Mn", "4a", 0, 0, 0], ["Ir", "4b", 0.5, 0.5, 0.5], ["Zn", "4c", 0.25, 0.25, 0.25], ["Ga", "4d", 0.75, 0.75, 0.75]], "relaxed_in": "r²SCAN", "starting_structure": "a calculated one from the Open Quantum Materials Database"}, "ground_state": {"method": "r²SCAN", "program": "dft", "energy_above_hull_meV_per_atom": 24}, "notes_on_the_results": {"notes": ["By their coarse meshes of k-points, the list's energies can be several meV off.", "In a separate calculation of its elastic constants at 0 K, a strain lowered the structure's energy, so it came out mechanically unstable. These values are for it undistorted.", "This is the lowest state found from five collinear starts. The list's distances and energies, per Mn, are from rougher runs with fewer k-points, on the structure relaxed from parallel spins. With the full k-points, and relaxed only where that promised a gain, the best other state lies 42 meV per Mn higher. The best other state turns over less often than the simplest orders do, as with two layers up and two down, or unevenly, as with one spin in four. Against parallel spins, the lowest of the simplest lies at +121 meV per Mn with the full k-points. The list leaves out further states, from +142 up."]}}